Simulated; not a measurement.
{"formula": "Ni2ZrSn", "space_group": "Fm-3m", "property": "the elastic constants, and the bulk, shear and Young's moduli, in a hybrid", "method": {"name": "small strains in a hybrid, starting from the crystal as relaxed in HSEsol", "program": "dft", "run_in": "HSEsol", "as_run": ["The DFT code strained the relaxed crystal in HSEsol. Its stresses are corrected for a coarse k-mesh by runs of r²SCAN. r²SCAN has next to no gap there, so that correction is rough."], "in_general": "The crystal is strained slightly along each independent direction, in the hybrid that relaxed it and its own magnetic order. Each cell's atoms are relaxed on a coarse k-mesh, and r²SCAN's change of stress on a fine one corrects for that, except in a magnetic or correlated insulator, or where a strain nearly closes r²SCAN's gap. The moduli are Hill's means at 0 K. The DFT code relaxes the crystal and each strained cell's atoms, and gives the stresses. Our own scripts combine them and fit the constants.", "caveats": ["Those differ slightly, which adds to the error of any difference between the runs, and can by itself fail a check."]}, "caution": "Some of these results are doubtful; see the notes after them.", "values": {"bulk_modulus_in_GPa": 175, "shear_modulus_in_GPa": 66, "Young's_modulus_in_GPa": 175}, "structure": {"cell": {"a": 6.198}, "sites": [["Ni", "8c", 0.25, 0.25, 0.25], ["Zr", "4a", 0, 0, 0], ["Sn", "4b", 0.5, 0.5, 0.5]], "relaxed_in": "HSEsol", "starting_structure": "a measured one from the Crystallography Open Database"}, "notes_on_the_results": {"notes": ["The DFT code strained the relaxed crystal in HSEsol. Its stresses are corrected for a coarse k-mesh by runs of r²SCAN. r²SCAN has next to no gap there, so that correction is rough.", "Elastic constants in GPa (atoms relaxed under strains of about 2%): C₁₁ = 231, C₁₂ = 147, C₄₄ = 88.9.", "A polycrystal, by Hill's mean: bulk modulus 175 GPa, shear modulus 65.6 GPa, Young's modulus 175 GPa, Poisson's ratio 0.33.", "With 512 k-points on the coarse mesh in place of 343, the bulk and shear moduli are 175 and 64.9 GPa, and single strains' stiffnesses move by up to 3%.", "Held at the hybrid's lattice and not its own, and with its atoms relaxed, r²SCAN gives a bulk modulus of 187 GPa and a shear modulus of 61.1 GPa."], "on_the_method": {"caveats": ["With 512 k-points on the coarse mesh in place of 343, the bulk and shear moduli are 175 and 64.9 GPa, and single strains' stiffnesses move by up to 3%."]}}, "run_times": {"this_calculation": ["r²SCAN relaxation in a fixed cell for the elastic constants, 3 runs (4 atoms, 17×17×17 k-mesh): from 7 s (1 step) to 63 s (3 steps) on 16 vCPUs, summing to 97 s.", "HSEsol relaxation in a fixed cell for the elastic constants, 2 runs (4 atoms, 7×7×7 k-mesh, 2 steps): 55 s to 2.7 min each on 16 vCPUs.", "r²SCAN single point for the elastic constants, 4 runs (4 atoms): from 3 s (7×7×7 k-mesh) to 4 s (8×8×8 k-mesh) on 4 vCPUs (AMD EPYC), summing to 14 s.", "r²SCAN single point for the elastic constants, 2 runs (4 atoms, 17×17×17 k-mesh): 22 to 24 s each on 4 vCPUs (AMD EPYC).", "HSEsol single point for the elastic constants, 2 runs (4 atoms, 8×8×8 k-mesh): 80 s to 2.1 min each on 16 vCPUs (Intel Xeon).", "Together these used 2.4 vCPU-hours."]}}